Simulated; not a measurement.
{"formula": "CrRh5As", "space_group": "P4/mmm", "property": "Bader charges", "method": {"name": "r²SCAN, with Bader's analysis of the density", "program": "our DFT code", "known_error": "In our tests on over 100 crystals, our DFT code's and VASP's mean charges of an element differed by 0.01 e in the median, and by about 0.3 e at most, in perchlorates, where our DFT code's match a calculation with all the electrons."}, "notes": ["A Bader charge is not an oxidation state: in a salt it's usually smaller, and in an alloy it also counts how the atoms share the space.", "Our own script averages the atoms' charges, and gives any maximum of the density on a bond between two like atoms of a non-metal or metalloid to those atoms.", "Electrons between the atoms, as in an electride, count as an atom's unless the density has a maximum there.", "The remaining notes are on the crystal's structure and ground state.", "r²SCAN puts the magnetic metals Cr, Fe and Co too low in energy beside many of their compounds, so one that has been made can seem unstable, most of all where that element is among its competing phases.", "r²SCAN can give a metal moments that are too large, or that the real one lacks, and can choose the wrong order."], "values": {"mean_charges_e": {"Cr": 1.07, "Rh": -0.23, "As": 0.09}, "mean_basin_volumes_Å3": {"Cr": 9.6, "Rh": 15.5, "As": 13.6}}, "structure": {"cell": {"a": 3.869, "c": 6.726}, "sites": [["Cr", "1a", 0, 0, 0], ["Rh", "1c", 0.5, 0.5, 0], ["Rh", "4i", 0, 0.5, 0.2721], ["As", "1d", 0.5, 0.5, 0.5]], "relaxed_in": "r²SCAN", "starting_structure": "a calculated one from the Open Quantum Materials Database"}, "ground_state": {"method": "r²SCAN", "program": "our DFT code", "energy_above_hull_meV_per_atom": 94, "magnetic_order": "antiferromagnetic"}, "run_times": {"this_property": ["Our DFT code, r²SCAN single point with Bader charges (14 atoms, 512 k-points, spin-polarised): 43 s on 16 vCPUs (Intel Xeon)."]}}